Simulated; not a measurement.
{"formula": "La3Rh4Ga4", "space_group": "C2/m", "property": "optical response and colour of a metal", "method": {"name": "r²SCAN", "program": "dft", "known_error": "In our tests on 21 metals, its reflectance near 633 nm missed the measured one by 4 percentage points in the median, but by 19 to 28 in copper, TiN and AuAl₂, and in an earlier test by 38 in VN."}, "notes": ["The spectrum is that of independent particles, without local fields or spin–orbit coupling. The free electrons' damping isn't calculated, but taken as 0.1 eV. The transitions between bands are smeared by 0.1 eV, and their lifetimes, which would smooth peaks and dips, are left out.", "A reflectance is a flat surface's at normal incidence, and the colour is that of its mirror reflection in daylight. They and ε are means over polarisations. The film is free-standing and has that mean ε, and the sunlight is AM1.5G. The sphere is far smaller than the wavelength, and a value for a range is a mean over photon energy.", "r²SCAN misplaces the f levels of La, so the transitions from or to them are unreliable.", "The lowest plasmon is taken as the first energy at which ε₁ rises through zero with an ε₂ under 2, or under 5 if that zero is sharp. The strongest peak of energy loss can lie far higher. Over 8 eV ε₁ often grazes zero, so the plasmon can be many eV wide, and another zero could have counted. Its energy hasn't been tested against measurement."], "structure": {"cell": {"a": 25.118, "b": 4.226, "c": 4.357, "beta": 95.04}, "sites": [["La", "2a", 0, 0, 0], ["La", "4i", 0.1452, 0, 0.6852], ["Rh", "4i", 0.3017, 0, 0.767], ["Rh", "4i", 0.4493, 0, 0.3675], ["Ga", "4i", 0.2505, 0, 0.2417], ["Ga", "4i", 0.401, 0, 0.8441]], "relaxed_in": "r²SCAN", "starting_structure": "a calculated one from the Alexandria database"}, "values": {"unscreened_plasma_energy_of_free_electrons_eV": 3.53, "least_unscreened_plasma_energy_over_polarisations_eV": 2.47, "polarisation_of_plasmon_and_onset": "in the direction in which the crystal conducts best", "lowest_plasmon_eV": 12.88, "interband_onset_eV": null, "reflectance_percent": {"450 nm": 54, "550 nm": 57, "633 nm": 56, "650 nm": 56}, "permittivity_at_633_nm": {"ε1": -2.1, "ε2": 19}, "interband_ε2": {"0.5 eV": 71, "0.75 eV": 51, "1 eV": 42, "1.25 eV": 31, "1.5 eV": 23, "2 eV": 19, "3 eV": 12, "5 eV": 5.9}, "plasmonic_quality_−ε1/ε2_at_633_nm": 0.11, "colour_CIELAB": {"L*": 80, "a*": -1, "b*": 2, "C*": 2}, "sunlight_absorbed_by_an_opaque_piece_percent": 39, "daylight_through_a_10_nm_film_percent": 24, "width_of_hyperbolic_range_eV": 0.0, "absorption_of_a_small_sphere_in_water_um2_per_um3": {"400 to 700 nm": 17, "700 to 1350 nm": 5.4}, "mean_interband_ε2_from_800_to_2500_nm": 41}, "ground_state": {"method": "r²SCAN", "program": "dft", "energy_above_hull_meV_per_atom": 87, "magnetic_order": "none"}, "notes_on_the_results": {"notes": ["The free electrons' plasma energy is 3.53 eV (4.0 along b, 3.9 at 3° from c and 2.5 perpendicular to the bc plane). The plasmon is given for light polarised in the direction in which the crystal conducts best. That polarisation's ε₁ first rises through zero at 1.77 eV, but with an ε₂ of 19 that is too damped to count as a plasmon. The lowest zero that is sharp, or has little loss, is the plasmon at 12.88 eV.", "For light polarised in the direction in which the crystal conducts best, the ε₂ of the transitions between bands is already over 1 at 0.3 eV, the lowest energy that is looked at, so no onset is given. A clear window, in which it stays under 1 just above the plasmon, is looked for only where the plasmon lies under 5 eV.", "At 633 nm, depending on the polarisation, the reflectance runs from 54 to 58%, a contrast of 4 points.", "The absorption of a small sphere of it in water has no strong, clear peak between 0.5 and 5 eV, but rises to 81 μm² per μm³ by 5 eV. The sphere's plasmon needs ε₁ near −3.5 and a small ε₂.", "From 5.45 eV to 7.21 eV, ε₁ is negative for one polarisation and positive for another, and that is the widest of several such stretches. But to count as hyperbolic it has to be larger in size than ε₂ in both, and no such range is 0.05 eV wide. Within that stretch it comes nearest at 6.84 eV, where ε is −0.93 + 4.9i perpendicular to the bc plane and 1.5 + 5.4i along b.", "The remaining notes are on the crystal's structure and ground state.", "The crystal's relaxation began in space group P-1 with 11 atoms in the primitive cell, and ended within 0.03 Å of the higher symmetry of space group C2/m."]}, "run_times": {"this_property": ["r²SCAN single point with independent-particle optics (11 atoms, 270 k-points, 135-point k-mesh for the optics, 203 bands, k·p interpolation between the k-points): 51 s on 16 vCPUs (AMD EPYC)."]}}